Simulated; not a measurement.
{"formula": "LiSr2Si3", "space_group": "Fddd", "property": "Bader charges", "method": {"name": "r²SCAN, with Bader's analysis of the density", "program": "our DFT code", "known_error": "In our tests on over 100 crystals, our DFT code's and VASP's mean charges of an element differed by 0.01 e in the median, and by about 0.3 e at most, in perchlorates, where our DFT code's match a calculation with all the electrons."}, "notes": ["A Bader charge is not an oxidation state: in a salt it's usually smaller, and in an alloy it also counts how the atoms share the space.", "Our own script averages the atoms' charges, and gives any maximum of the density on a bond between two like atoms of a non-metal or metalloid to those atoms.", "Electrons between the atoms, as in an electride, count as an atom's unless the density has a maximum there."], "caution": "The crystal's structure or ground state is in some doubt; see the notes after the results.", "structure": {"origin_choice": 2, "cell": {"a": 8.523, "b": 14.813, "c": 18.245}, "sites": [["Li", "16f", 0.125, 0.2922, 0.125], ["Sr", "16g", 0.125, 0.125, 0.0009], ["Sr", "16g", 0.125, 0.125, 0.5006], ["Si", "16f", 0.125, 0.4642, 0.125], ["Si", "32h", 0.1154, 0.2949, 0.878]], "relaxed_in": "r²SCAN", "starting_structure": "a calculated one from the Materials Project"}, "values": {"mean_charges_e": {"Li": 0.83, "Sr": 1.36, "Si": -1.18}, "mean_basin_volumes_Å3": {"Li": 3.9, "Sr": 20.7, "Si": 32.9}}, "ground_state": {"method": "r²SCAN", "program": "our DFT code", "energy_above_hull_meV_per_atom": 0, "magnetic_order": "none"}, "notes_on_the_results": {"notes": ["The remaining notes are on the crystal's structure and ground state.", "The ground state's bands, in r²SCAN, touch or overlap only slightly, and that functional can close a real gap."]}, "run_times": {"this_property": ["Our DFT code, r²SCAN single point with Bader charges (24 atoms, 192 k-points): 23 s on 16 vCPUs (AMD EPYC)."]}}